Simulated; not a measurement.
{"formula": "BiPd2Te2", "space_group": "P6_3/mmc", "property": "optical response and colour of a metal", "method": {"name": "r²SCAN+rVV10", "program": "dft", "known_error": "In our tests on 21 metals, its reflectance near 633 nm missed the measured one by 4 percentage points in the median, but by 19 to 28 in copper, TiN and AuAl₂, and in an earlier test by 38 in VN."}, "notes": ["The spectrum is that of independent particles, without local fields or spin–orbit coupling. The free electrons' damping isn't calculated, but taken as 0.1 eV. The transitions between bands are smeared by 0.1 eV, and their lifetimes, which would smooth peaks and dips, are left out.", "A reflectance is a flat surface's at normal incidence, and the colour is that of its mirror reflection in daylight. They and ε are means over polarisations. The film is free-standing and has that mean ε, and the sunlight is AM1.5G. The sphere is far smaller than the wavelength, and a value for a range is a mean over photon energy.", "Local fields would change ε most for light polarised perpendicular to its layers.", "The lowest plasmon is taken as the first energy at which ε₁ rises through zero with an ε₂ under 2, or under 5 if that zero is sharp. The strongest peak of energy loss can lie far higher. Over 8 eV ε₁ often grazes zero, so the plasmon can be many eV wide, and another zero could have counted. Its energy hasn't been tested against measurement."], "values": {"unscreened_plasma_energy_of_free_electrons_eV": 4.67, "least_unscreened_plasma_energy_over_polarisations_eV": 4.49, "polarisation_of_plasmon_and_onset": "none, as they are those of the mean ε", "lowest_plasmon_eV": 16.7, "interband_onset_eV": null, "reflectance_percent": {"450 nm": 62, "550 nm": 61, "633 nm": 63, "650 nm": 64}, "permittivity_at_633_nm": {"ε1": -9.3, "ε2": 19}, "interband_ε2": {"0.5 eV": 69, "0.75 eV": 72, "1 eV": 80, "1.25 eV": 32, "1.5 eV": 19, "2 eV": 18, "3 eV": 11, "5 eV": 4.7}, "plasmonic_quality_−ε1/ε2_at_633_nm": 0.5, "colour_CIELAB": {"L*": 83, "a*": 1, "b*": -1, "C*": 2}, "sunlight_absorbed_by_an_opaque_piece_percent": 30, "daylight_through_a_10_nm_film_percent": 25, "width_of_hyperbolic_range_eV": 0.0, "absorption_of_a_small_sphere_in_water_um2_per_um3": {"400 to 700 nm": 17, "700 to 1350 nm": 3.8}, "mean_interband_ε2_from_800_to_2500_nm": 54}, "structure": {"cell": {"a": 4.19, "c": 15.664}, "sites": [["Bi", "2c", "1/3", "2/3", 0.25], ["Pd", "4e", 0, 0, 0.1571], ["Te", "4f", "1/3", "2/3", 0.5794]], "relaxed_in": "r²SCAN+rVV10", "starting_structure": "a calculated one from the Alexandria database"}, "ground_state": {"method": "r²SCAN+rVV10", "program": "dft", "energy_above_hull_meV_per_atom": 30, "magnetic_order": "none"}, "notes_on_the_results": {"notes": ["The free electrons' plasma energy is 4.67 eV (4.8 across c and 4.5 along c). The mean ε₁ first rises through zero at 4.83 eV, but with an ε₂ of 4.1 that is too damped to count as a plasmon. With such a loss a zero counts only if its width is under a fifth of its energy, and this one's width is 1.71 eV. The lowest zero that is sharp, or has little loss, is the plasmon at 16.70 eV.", "Up to 8 eV, the mean ε₂ of the transitions between bands has local peaks of 90 at 0.9 eV and 6.0 at 5.6 eV. It is already over 1 at 0.3 eV, the lowest energy that is looked at, so no onset is given. A clear window, in which it stays under 1 just above the plasmon, is looked for only where the plasmon lies under 5 eV.", "At 633 nm, depending on the polarisation, it reflects 66% across c and 57% along c, a contrast of 10 points by the unrounded values.", "Between 0.5 and 5 eV, a small sphere of it in water absorbs with its most prominent peak at 4.32 eV, where its cross-section for each volume is 94 μm² per μm³ and ε is −1.9 + 4.0i for the polarisation that absorbs most. The sphere's plasmon needs ε₁ near −3.5 and a small ε₂.", "From 4.72 eV to 5.02 eV, ε₁ is negative for one polarisation and positive for another, and that is the widest of several such stretches. But to count as hyperbolic it has to be larger in size than ε₂ in both, and no such range is 0.05 eV wide. Within that stretch it comes nearest at 4.91 eV, where ε is 0.81 + 4.7i across c and −0.64 + 3.5i along c."]}, "run_times": {"this_property": ["r²SCAN+rVV10 single point with independent-particle optics (10 atoms, 363 k-points, 172 bands, k·p interpolation between the k-points): 1.7 min on 4 vCPUs (AMD EPYC)."]}}